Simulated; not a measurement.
{"formula": "Pa2SeBr8", "space_group": "C2/m", "property": "refractive index and optical absorption", "method": {"name": "r²SCAN+rVV10 by independent particles, moved to HSE06's gap, without excitons, local fields, phonons or spin–orbit coupling", "program": "dft", "known_error": "In our tests on 54 crystals with direct gaps over 1.2 eV, it missed the refractive index measured below the gap by 3% on average, while Abbe numbers were about a quarter too high, and absorption near the edge was often only half the measured."}, "notes": ["Local fields would lower the index and the absorption most for light polarised perpendicular to its layers. In our tests on four layered semiconductors, that index less the one within the layers was 0.2 to 0.6 too high, so a large birefringence may be half the real one, and a small one many times too small or of the wrong sign. If p, d or f levels of Pa form a band edge, spin–orbit coupling mixes them, which can brighten a weak or forbidden transition, though not one that parity forbids, and can shrink the spread between polarisations. r²SCAN+rVV10 misplaces the f levels of Pa, so the transitions from or to them are unreliable.", "The onsets share the error of HSE06's gap. In our three tests on gaps that end in an empty f level, HSE06 without spin–orbit coupling lay 0 to 1.1 eV above the measured optical gap.", "The remaining notes are on the crystal's structure and ground state.", "Few compounds of Pa have been made, so a missing competing phase is likelier than usual.", "Where empty 5f levels set the gap, that in r²SCAN+rVV10 can be far narrower than a hybrid functional's, and we haven't tested it against measurement.", "With spin–orbit coupling a gap in r²SCAN+rVV10 is usually too narrow, so it needn't be nearer the real one than the gap without."], "caution": "Some of these results are doubtful; see the notes after them.", "structure": {"cell": {"a": 14.133, "b": 8.848, "c": 7.645, "beta": 113.42}, "sites": [["Pa", "4i", 0.1936, 0, 0.0067], ["Se", "2a", 0, 0, 0], ["Br", "4i", 0.1288, 0, 0.6326], ["Br", "4i", 0.2955, 0, 0.3826], ["Br", "8j", 0.137, 0.3128, 1.0048]], "relaxed_in": "r²SCAN+rVV10", "starting_structure": "a calculated one from the Alexandria database"}, "values": {"refractive_index_at_long_wavelengths": 2.16, "electronic_permittivity": 4.7, "refractive_index_at_589_nm": 2.89, "refractive_index_at_589_nm_by_polarisation": {"perpendicular to the ab plane": 2.18, "along b": 2.95, "along a": 3.54}, "birefringence_at_long_wavelengths": 0.332, "birefringence_at_589_nm": 1.365, "abbe_number": null, "onset_of_direct_absorption_at_1_per_μm_eV": 2.02, "onset_above_band_gap_eV": 0.0, "onset_of_direct_absorption_at_10_per_μm_eV": 2.13, "direct_absorption_at_589_nm_per_μm": 8.3, "efficiency_of_an_ideal_solar_cell_0.5_μm_thick_by_direct_absorption_percent": 22.3}, "ground_state": {"method": "r²SCAN+rVV10", "program": "dft", "energy_above_hull_meV_per_atom": 63, "magnetic_order": "none"}, "notes_on_the_results": {"notes": ["Every transition is moved up by 0.67 eV, which makes the least direct gap 2.02 eV, as in HSE06. That is also its band gap.", "The transition across r²SCAN+rVV10's least direct gap, at Γ, is weak: its Kane energy 2|p|²/m is 0.63 eV, as a mean over polarisations. No transition at that point up to 3.0 eV higher has a mean Kane energy of 1 eV.", "Some polarisation reaches 1 per μm at 2.02 eV, and at 2.60 eV all of them do, a spread of 0.58 eV. The first polarisation lies along a and the last perpendicular to the ab plane, 89° apart.", "Up to 9 eV, the mean ε₂, smoothed by 0.1 eV, has peaks of 4.9 at 2.3 eV, 3.2 at 3.7 eV, 2.7 at 5.3 eV and 3.7 at 6.2 eV.", "Light of 589 nm lies above the direct gap, so the index there is the real part of a complex one, which we haven't tested and which can change fast with the wavelength. The mean index doesn't rise from 656 nm to 486, where it is 2.56 and 2.52, so it has no Abbe number.", "The mean indices, the absorption, its onsets and the efficiency are from n and k averaged over the three principal polarisations, whose permittivities are the eigenvalues of the complex tensor. The electronic permittivity is the mean of those eigenvalues in the static limit, and so needn't be the mean index squared. At 589 nm the three polarisations have indices of 2.18, 2.95 and 3.54, and coefficients 4πk/λ of under 0.01, 7.1 and 18 per μm. The onsets that are given for single polarisations are for linear ones, which needn't be these. Where the polarisations differ much, a real film or powder can be far from their mean, depending on its grains' size and orientation.", "Sunlight (AM1.5G) offers 14.1 mA/cm² above the band gap of 2.02 eV, of which a film 500 nm thick on a mirror, with no reflection at its front, absorbs 14.1. With only the radiative loss of a perfect absorber with that gap, a film's efficiency would be 22.3%.", "Spin–orbit coupling, which is left out, narrows the least direct gap by 0.25 eV, and may move the onsets by as much. The absorption at 589 nm could then be much stronger.", "The remaining notes are on the crystal's structure and ground state.", "The crystal's relaxation moved far from the starting structure."]}, "run_times": {"this_property": ["HSE06 single point with band energies (11 atoms, 36 k-points, bands at 6 k-points): 2.0 min on 32 vCPUs (Intel Xeon).", "r²SCAN+rVV10 single point with independent-particle optics (11 atoms, 48 k-points, 12-point k-mesh for the optics, 147 bands, k·p interpolation between the k-points): 1.8 min on 4 vCPUs (Intel Xeon).", "r²SCAN+rVV10 single point with independent-particle optics (11 atoms, 48 k-points, 1 k-point for the optics, 44 empty bands): 66 s on 4 vCPUs (Intel Xeon).", "Together these used 76 vCPU-minutes."]}}